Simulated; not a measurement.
{"formula": "MnRh14Zn", "space_group": "Amm2", "property": "Bader charges", "method": {"name": "r²SCAN, with Bader's analysis of the density", "program": "our DFT code", "known_error": "In our tests on over 100 crystals, our DFT code's and VASP's mean charges of an element differed by 0.01 e in the median, and by about 0.3 e at most, in perchlorates, where our DFT code's match a calculation with all the electrons."}, "notes": ["Sites are numbered by element in the order of the structure's list, and are given only where an element's atoms differ by 0.05 e or more.", "A Bader charge is not an oxidation state: in a salt it's usually smaller, and in an alloy it also counts how the atoms share the space.", "Our own script averages the atoms' charges, and gives any maximum of the density on a bond between two like atoms of a non-metal or metalloid to those atoms.", "Electrons between the atoms, as in an electride, count as an atom's unless the density has a maximum there.", "The remaining notes are on the crystal's structure and ground state.", "r²SCAN can give a metal moments that are too large, or that the real one lacks, and can choose the wrong order."], "values": {"mean_charges_e": {"Mn": 0.87, "Rh": -0.09, "Zn": 0.45}, "charges_of_unlike_sites_e": {"Rh1": 0.02, "Rh2": 0.01, "Rh3": -0.09, "Rh4": -0.05, "Rh5": -0.24, "Rh6": -0.03, "Rh7": -0.13}, "mean_basin_volumes_Å3": {"Mn": 10.1, "Rh": 14.2, "Zn": 10.7}}, "structure": {"cell": {"a": 8.768, "b": 5.392, "c": 9.29}, "sites": [["Mn", "2a", 0, 0, 0], ["Rh", "2b", 0.5, 0, 0.1664], ["Rh", "2b", 0.5, 0, 0.6662], ["Rh", "4c", 0.248, 0, 0.833], ["Rh", "4c", 0.2476, 0, 0.3329], ["Rh", "4d", 0, 0.2487, 0.7491], ["Rh", "4e", 0.5, 0.25, 0.9165], ["Rh", "8f", 0.2491, 0.2497, 0.0833], ["Zn", "2a", 0, 0, 0.5003]], "relaxed_in": "r²SCAN", "starting_structure": "a calculated one from the Alexandria database"}, "ground_state": {"method": "r²SCAN", "program": "our DFT code", "energy_above_hull_meV_per_atom": 44, "magnetic_order": "antiferromagnetic"}, "run_times": {"this_property": ["Our DFT code, r²SCAN single point with Bader charges (32 atoms, 512 k-points, spin-polarised): 13 min on 32 vCPUs (Intel Xeon)."]}}